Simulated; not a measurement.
{"formula": "ZnWO4", "space_group": "P2/c", "property": "quasiparticle band gap", "method": {"name": "G₀W₀ from r²SCAN with the DFT code's correction for the incomplete basis and the self-energy's off-diagonal terms, without phonons or spin–orbit coupling, but for the values that name the coupling", "program": "The DFT code, with the basis correction and the off-diagonal terms from", "known_error": "In our tests on 8 compounds of Zn, G₀W₀ from r²SCAN with the basis correction and the self-energy's diagonal alone missed 4 measured band gaps by 0.3 eV on average (by 11% in the median) and by 0.6 at worst, and was too wide in 3 and too narrow in 1. It lay from 0.13 eV below to 1.20 eV above the 4 measured optical gaps, which excitons can lower, and differed from them by 18% in the median. Spin–orbit coupling was included in those tests. This record also has the off-diagonal terms, which usually narrow the gaps of Zn's oxides. With them and with spin–orbit coupling, in 3 compounds of Zn, G₀W₀ from r²SCAN missed 3 measured band gaps by 0.2 eV on average (by 9% in the median) and by 0.3 at worst, and was too wide in 2 and too narrow in 1."}, "notes": ["For the gap with spin–orbit coupling, each band edge is moved as the coupling moves it in r²SCAN.", "Excitons absorb light below this gap: by some tens of meV in a covalent semiconductor, by up to several tenths of an eV in an oxide, and by 1 to 4 eV where molecular ions or separate groups, such as NO₂⁻ or VO₄³⁻, hold them.", "Coordinates of k are in the reciprocal axes of the conventional cell."], "caution": "Some of these results are doubtful; see the notes after them.", "structure": {"cell": {"a": 4.675, "b": 5.725, "c": 4.912, "beta": 90.57}, "sites": [["Zn", "2e", 0, 0.1797, 0.25], ["W", "2f", 0.5, 0.683, 0.25], ["O", "4g", 0.2438, 0.124, 0.5969], ["O", "4g", 0.2832, 0.394, 0.0635]], "relaxed_in": "r²SCAN", "starting_structure": "a measured one from the Crystallography Open Database"}, "values": {"band_gap_eV": 4.63, "gap_type": "direct, or nearly so", "valence_top_at": "zone-boundary point k = (0, 0.5, 0)", "conduction_bottom_at": "zone-boundary point k = (0, 0.5, 0)", "least_direct_gap_eV": 4.63, "numerical_error_eV": 0.26, "quasiparticle_weight_at_valence_top": 0.76, "quasiparticle_weight_at_conduction_bottom": 0.8, "gap_between_the_same_states_in_r²SCAN_eV": 3.34, "gap_between_the_same_states_with_bare_exchange_eV": null, "band_gap_with_spin_orbit_eV": 4.62, "least_direct_gap_with_spin_orbit_eV": 4.62}, "ground_state": {"method": "r²SCAN", "program": "dft", "energy_above_hull_meV_per_atom": 0, "band_gap_eV": 3.29, "band_gap_with_spin_orbit_eV": 3.28, "magnetic_order": "none"}, "notes_on_the_results": {"notes": ["Other k-points, in another valley or along a flat band, lie so near an edge in energy that whether the gap is direct is too close to tell.", "In r²SCAN the valence-band top is at a point near k = (0.01, 0.17, 0.28), where G₀W₀'s band is too near its own top to tell which is higher.", "On 48 k-points, with the screening and the empty bands cut off at 100 eV, G₀W₀'s gap is an unconverged 4.56 eV between the two states that form the edges with the basis correction, but before the bands mix. Extrapolating the mesh, from 32 and 48 points, changes that by −0.04 eV. The DFT code's own correction for the incomplete basis, taken from two further runs on that finer mesh, one without it and one with it and with the program's own choice of bands and screening cutoff, changes it by +0.14 eV. The self-energy's off-diagonal terms, which let the bands mix, are from one more run on that mesh, and change the gap by −0.03 eV. An edge lies between the mesh's points, where the correction is interpolated. The numerical error is about ±0.26 eV, mostly from the basis. The basis's share of that error isn't measured for this crystal, but is taken as 40% of the correction, and at least 0.25 eV. That of the mixing isn't estimated, and is left out.", "An edge lies at a k-point that only the coarser mesh has, so the gap with bare exchange isn't given.", "Where r²SCAN mixes Zn's filled 3d levels into the valence top, the off-diagonal terms can undo part of that and raise the top, though no second code has checked by how much.", "The weights Z, the gaps between the same states and any remark on the bands' order are for the states before they mix.", "The compact d levels of Zn converge very slowly with the basis in GW, so where they form a band edge, the gap rests on the DFT code's correction for that basis, and may be off by a few tenths of an eV. Its accuracy isn't established for Zn, where the error may be larger.", "Spin–orbit coupling changes r²SCAN's gap by under 0.02 eV.", "The quasiparticle equation is linearised, but for the off-diagonal terms' effect, which is the difference between its roots with and without them. The weights Z are from the runs without the basis correction.", "The DFT code gives the quasiparticle levels and their correction for the basis, and our own scripts extrapolate them in k-points and interpolate them onto a denser mesh of k-points.", "The remaining notes are on the crystal's structure and ground state.", "Learned potentials relaxed some other structures of this formula and put them higher, and DFT didn't calculate them, so one may still be lower."]}, "run_times": {"this_property": ["G₀W₀@r²SCAN quasiparticle energies with their ground state (12 atoms, 32 k-points, 349 bands, 100 eV screening cutoff): 13 min on 4 vCPUs (Intel Xeon).", "G₀W₀@r²SCAN quasiparticle energies with their ground state (12 atoms, 48 k-points, 349 bands, 100 eV screening cutoff): 14 min on 16 vCPUs (Intel Xeon).", "r²SCAN single point with band energies, 2 runs (12 atoms, 72 k-points): 5 s (bands at 20 k-points) and 7 s (bands at 2 k-points) on 4 vCPUs.", "G₀W₀@r²SCAN quasiparticle energies without the basis correction, with their ground state (12 atoms, 48 k-points, 349 bands, 100 eV screening cutoff): 57 s on 4 vCPUs (Intel Xeon).", "G₀W₀@r²SCAN quasiparticle energies with the basis correction, with their ground state (12 atoms, 48 k-points, 257 bands, 101 eV screening cutoff): 75 s on 4 vCPUs (Intel Xeon).", "G₀W₀@r²SCAN quasiparticle energies with the basis correction and off-diagonal terms, with their ground state (12 atoms, 48 k-points, 257 bands, 101 eV screening cutoff): 2.3 min on 4 vCPUs (Intel Xeon).", "r²SCAN+SOC single point with band energies (12 atoms, 72 k-points, with a search for the band edges): 6.0 min on 16 vCPUs (Intel Xeon).", "Together these used 6.7 vCPU-hours."]}}